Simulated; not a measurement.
{"formula": "Ag2SiSe3", "space_group": "Cmc2_1", "property": "point defect", "of": {"defect": "Si vacancy"}, "method": {"name": "r²SCAN+rVV10 supercell at one k-point, searched from several starting structures in PBEsol, corrected for its size, and set against HSE06's band edges", "program": "VASP 6.6.1, with our DFT code for the band edges and the permittivity, and pydefect 0.10.1 for the correction"}, "notes": ["Charges from +2 to −4 were calculated, in a supercell of 48 atoms whose images lie 9.9 Å apart. There, at one mean-value k-point, away from Γ, VASP relaxed 49 defect structures with PBEsol, and then, with r²SCAN+rVV10, the best at each charge that the defect held. A relaxation stops, often at its first step in the second functional, once it is predicted to gain under 4 meV more in the first or 8 meV in the second, and that gain is counted. One that runs out of steps may have up to 50 meV left. The size correction (after Kumagai and Oba) uses a static permittivity of 9.7 to 11.6 by axis.", "Each charge's spin was chosen at a k-point that splits degenerate levels, and in PBEsol unless another came close there, so a higher one may be the true one. Only the nearest neighbours are listed, so longer bonds may be left out.", "The remaining notes are on the crystal's structure and ground state.", "r²SCAN+rVV10 puts Cu's and Ag's filled d levels too high, so such a compound's gap is typically 0.6 to 1.1 eV too narrow, and can close."], "caution": "Some of these results are doubtful; see the notes after them.", "structure": {"cell": {"a": 11.922, "b": 7.333, "c": 6.635}, "sites": [["Ag", "8b", 0.1435, 0.1347, 0], ["Si", "4a", 0, 0.3433, 0.4625], ["Se", "4a", 0, 0.3645, 0.8232], ["Se", "8b", 0.1601, 0.2025, 0.3851]], "relaxed_in": "r²SCAN+rVV10", "starting_structure": "a calculated one, made by putting other elements into a structure from the Materials Project or the Crystallography Open Database and relaxing it with the learned potential PET-OMat"}, "values": {"stable_charges": null, "transition_levels": null, "formation_energy_with_fermi_level_at_valence_band_top_eV": null, "formation_energy_with_fermi_level_in_mid_gap_eV": null}, "ground_state": {"method": "r²SCAN+rVV10", "program": "our DFT code", "energy_above_hull_meV_per_atom": 40, "magnetic_order": "none"}, "notes_on_the_results": {"notes": ["The band edges are HSE06's, by our DFT code, 1.5 eV apart. Aligned by the mean electrostatic potential, HSE06's valence-band top lies 0.37 eV below r²SCAN+rVV10's, and its conduction-band bottom 0.23 eV above r²SCAN+rVV10's, whose gap is 0.89 eV with the supercell's settings. Unless it is said below, a deep level stays put while those edges move, so its depth changes by that edge's shift.", "The defect's levels aren't settled, since at a charge of −2 the whole cell rearranged. Started from the same rearrangement, the perfect supercell gains nothing that matters in PBEsol, so the rearrangement is the defect's own, and reaches too far for this cell.", "The study goes on without counting those runs of the defect, so none of the numbers below is settled. As the Fermi level rises through the gap, the defect's charge goes from +1 to 0, then −1, then −2. (+1/0) lies 0.02 eV above the valence-band top and 1.47 eV below the conduction-band bottom. (0/−1) lies 0.54 eV above the valence-band top and 0.94 eV below the conduction-band bottom. (−1/−2) lies 1.21 eV above the valence-band top and 0.28 eV below the conduction-band bottom.", "At a charge of −2, its 4 nearest Se (at first 2.23 to 2.40 Å away) move by up to 0.5 Å inwards, and two Se have formed a bond of 2.52 Å. At a charge of −1, with one unpaired electron and 48% of the atoms' spin on two Se, its 4 nearest Se (at first 2.23 to 2.40 Å away) move by 0.1 to 0.4 Å inwards, and two Se have formed a bond of 2.34 Å. At a charge of 0, one Se atom nearby moves 1.0 Å, and then has 1 Se at 2.31 Å and 2 Ag at 2.53 to 2.63 Å, while one other Se atom moves 0.9 Å. At a charge of +1, with one unpaired electron and 57% of the atoms' spin on five Se and two Ag, one Se atom nearby moves 1.5 Å towards the site, and then has 2 Se at 2.36 to 2.43 Å and 1 Ag at 2.61 Å.", "Formation energy, not settled: 0.61 eV with the Fermi level in mid-gap (0.80 eV at the valence-band top and −0.41 eV at the conduction-band bottom), under the conditions of growth that favour the defect most, with a chemical potential, counted from the element at 0 K, of −1.49 eV for Si, in equilibrium with solid SiSe₂ (structure by analogy), solid Ag₈SiSe₆ from Alexandria and solid AgSe₂ (structure by analogy). Under the conditions that favour it least, it costs 0.94 eV more. Where the energy is below zero, the defect would form until it had moved the Fermi level. These energies put the crystal 40 meV per atom above its competing phases of other formulas, so it is taken as level with them, which narrows the chemical potentials' range or fixes them.", "At a charge of 0 the defect can capture an electron from the conduction-band bottom, which frees 0.94 eV. Its luminescence isn't settled, since its levels aren't, so these numbers are only for information. The atoms then move, by 11.7 amu^½ Å in mass-weighted distance, and give 0.24 eV to phonons, so the emission peaks at 0.71 eV. Of that relaxation, 0.05 eV is the correction for the cell's size, mostly for the ions' polarisation beyond it. The motion and its forces are only those within the cell. By the forces that set off that motion, the phonons' mean energy is 10 meV, and so the Huang–Rhys factor is 24. That makes the band 0.11 eV wide at half its height in the cold, and 0.26 eV at 300 K. The two states' parabolas cross 0.53 eV up, which is the classical barrier to capture without light. Any error in HSE06's gap passes into these energies.", "At a charge of +2, 0 and −2 at least one starting structure didn't settle, or rearranged the whole cell, and is left out. At a charge of −2 or above, the vacancy's holes can bond the anions around it in many ways. So further starting structures brought those anions together, or moved one towards the empty site. The most promising new structures, if any, were also relaxed in r²SCAN+rVV10, and count where it finds them clearly lower. A still lower one isn't ruled out. The spin isn't settled, since with two unpaired electrons the charge of −2 lies only about 0.13 eV higher than with none. That near the conduction-band bottom, and at so high a charge, (−1/−2) may not lie in the gap at all, given the error of the correction for the cell's size. Not every starting structure settled in the search for a distortion that traps a hole at a charge of −2, so a lower state at a charge of −1 may have been missed. (+1/0) lies inside r²SCAN+rVV10's own valence band, and is in the gap only if it really stays put while that edge moves to HSE06's.", "These further numbers aren't settled. Another state at a charge of −2 isn't counted, since the whole cell rearranged. If it is counted, then by r²SCAN+rVV10's own states, at +2, +1, 0, −1, −2, −3 and −4, (−1/−2) lies 0.60 eV below the conduction-band bottom. At a charge of −1 the search for a trapped hole found one that is bound by 1.11 eV, but without the hole that structure relaxes in PBEsol to 0.33 eV below the counted one at −2. The distortion that traps the hole costs 0.35 eV, so that its light would peak at 0.02 eV.", "The remaining notes are on the crystal's structure and ground state.", "Another structure of this formula, one built by analogy with a form of Ag₂SiS₃, in space group P2_1/c, lies 18 meV per atom below the crystal."], "on_the_method": {"known_error": "This sort of defect wasn't checked systematically, but donors' levels deeper than 0.1 eV were 0.4 eV from measured ones on average, and anion vacancies' 0.6 eV; formation energies were 0.5 eV off for Schottky and Frenkel pairs, nearly all in halides, and a like calculation of neutral oxygen vacancies was 0.8 eV off."}}, "run_times": {"this_property": ["Our DFT code, r²SCAN single point, 2 runs (12 atoms): 15 s (36 k-points) and 65 s (150 k-points) on 4 vCPUs (AMD EPYC).", "Our DFT code, r²SCAN single point with band energies (12 atoms, 96 k-points, bands at 93 k-points): 32 s on 16 vCPUs (AMD EPYC).", "Our DFT code, r²SCAN single point with band energies (12 atoms, 96 k-points, bands at 8 k-points): 27 s on 4 vCPUs (AMD EPYC).", "Our DFT code, HSE06 single point with band energies (12 atoms, 64 k-points, bands at 1 k-point): 84 s on 16 vCPUs (AMD EPYC 9R45).", "Our DFT code, r²SCAN single point with band energies (12 atoms, 105 k-points, bands at 4 k-points): 16 s on 4 vCPUs (Intel Xeon 6975P-C).", "Our DFT code, r²SCAN DFPT Γ-point phonons, permittivity and Born charges with their ground state (12 atoms, 96 k-points, 600-point k-mesh for the density and further k-points of its own for the field's response): 2.9 min on 16 vCPUs (AMD EPYC).", "pydefect, finite-size charge corrections, 58 runs: 2 to 4 s each on 4 vCPUs, summing to 2.5 min.", "Its runs, timed or not, include those on the perfect crystal, and any on an element, but not those behind its hull of competing phases."]}}